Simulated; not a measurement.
{"compound": "C6H16Cl2GeN2", "formula": "C6H16Cl2GeN2", "g_per_mol": 259.7, "smiles": "CN(C)CC[N+](C)(C)[Ge-]([Cl])[Cl]", "crystal": "The start is a measured structure (at 120 K, Cheng et al., 2010, doi:10.1039/b911016j; COD 7024094). As it's used here, it's in P2_1/c and is made of molecules, with 4 C6H16Cl2GeN2 in a primitive cell.", "method": "Plane-wave PAW DFT in VASP 6.6.1, at 520 eV, without spin–orbit coupling. rev-vdW-DF2 relaxed the crystal, with its cell and in its starting symmetry unless a mode at Γ proved clearly unstable, and the free molecule. r²SCAN-D4, r²SCAN+rVV10 and, in all but the dearest crystals, PBE0-D4 are single points on those structures. The compound is taken to stay this crystal and to evaporate whole: melting, other crystal forms, the loss of a ligand and decomposition weren't calculated, so a value doesn't show that it can be sublimed. Each molecule is in a cube that keeps it over 9 Å from its images, with a dipole correction. The crystal's k-mesh is 2×2×1 for its energies, in a primitive cell of 7.7×9.2×15.2 Å, and repeats over at least 10.5 Å for its relaxation. PBE0's exact exchange is cut off at 7 Å in both phases. No larger or smaller molecule was tried in the vapour. Its vibrations weren't calculated, so it has no vapour pressure, and the crystal's stability is untested.", "known_errors": ["In a check against measurements, rev-vdW-DF2 met our marks for enthalpies and temperatures, but missed our mark for changes between like compounds. They're mostly halides, carbonyls, cyclopentadienyls and β-diketonates, with no amide or alkoxide. Some vibrations, single points and gases' shapes were redone after its first scores.", "On 69 measured crystals the enthalpy's mean error was 13% in rev-vdW-DF2, 13% in r²SCAN-D4, 19% in r²SCAN+rVV10 and 11% in PBE0-D4, with biases of +8%, +3%, +17% and +3%. Part of that is the measurements', as two of one compound differ by 13% on average, in the 39 that have several. In rev-vdW-DF2 the change between 92 like pairs was off by 14 kJ/mol (81% of its mean size), with the right sign in 40 of the 53 changes of 10 kJ/mol or more.", "On 29, the kelvins at which a measured pressure is reached were off by 8%, 12%, 8% and 12%, in that order of methods, and the pressures by a mean 1.0, 1.6, 1.0 and 1.7 powers of ten. For the 16 metal-organics, hypothetical packings included, log10 of the calculated pressure over the measured one averaged +1.2, +1.9, +0.1 and +2.4, and 9 M(acac)3's entropies of sublimation were 12 to 20% too high, which r²SCAN+rVV10's high enthalpies offset.", "Hypothetical packings were off by 24% in 25 enthalpies and 15% in 6 temperatures, in rev-vdW-DF2. The worst temperature, ZrBr4's, was off by -44%.", "A second DFT program, our DFT code, repeated 44 early crystals' static energies on the same structures. It differed by a mean 1.5% in r²SCAN+rVV10, but was always lower in rev-vdW-DF2: by 4 to 7% for compounds with carbon, and by up to 18% for halides.", "In small crystals, 680 eV (six tested) or finer grids (five) moved the static energies by 0.6% at most. Another 3 Å on the least vacuum and the mesh's least repeat (eleven) moved them by up to 0.3%, or 2% in SbI3. A larger cell for the vibrations moved six crystals' entropies by up to 1.6%, and their lowest optical modes by up to 7%, but in 39 whose first cell had forces of over 0.04 eV/Å it moved the entropy by up to 6%, and in 17 of those a low mode by 10 to 58%. ", "For a random 30 early molecules of over 35 atoms, a longer search of the gas's shapes, from another seed, gained at most 0.6 kJ/mol (0.3% of the static energy). "], "spin": {"net_unpaired_electrons": "0", "about": "No other spin of the crystal's own molecule was calculated."}, "sublimation": [{"change": "C6H16Cl2GeN2, crystal → C6H16Cl2GeN2, gas", "static_energy_kJ_per_mol": {"rev-vdW-DF2": 122.0, "r²SCAN-D4": 111.3, "r²SCAN+rVV10": 124.8, "PBE0-D4": 109.1, "range": "15.7 kJ/mol, 13% of their mean size"}, "enthalpy_at_298_K_kJ_per_mol_guessed_as_2RT_less": {"rev-vdW-DF2": 117.0, "r²SCAN-D4": 106.4, "r²SCAN+rVV10": 119.9, "PBE0-D4": 104.1, "range": "15.8 kJ/mol, 14% of their mean size"}}], "parts_of_the_first_static_energy_kJ_per_mol": {"parting_the_rigid_molecules_in_rev-vdW-DF2": 146.7, "their_relaxing_in_the_gas_in_rev-vdW-DF2": -24.8, "the_D4_term_of_r²SCAN-D4": 50.0, "the_D4_term_of_PBE0-D4": 85.0}, "in_rev-vdW-DF2": {"mean_bonds_Å": {"measured": {"Ge–Cl": 2.393, "Ge–N": 2.157}, "relaxed_crystal": {"Ge–Cl": 2.448, "Ge–N": 2.231}, "gas": {"Ge–Cl": 2.31, "Ge–N": 2.291}}, "crystal": {"density_g_per_cm3": 1.599, "short_contacts_between_molecules_Å": {"Ge···Cl": 3.31, "Cl···H": 2.65, "Ge···Ge": 4.26}, "space_group": "P2_1/c", "hall_symbol": "-P 2ybc", "cell_Å_and_degrees": [7.741, 15.211, 11.261, 90.0, 125.517, 90.0], "fractional_sites": "Ge 0.2284 0.0625 0.4804; Cl 0.5196 0.0997 0.7501; Cl 0.9718 0.1241 0.4991; N 0.9584 0.0613 0.2131; N 0.2933 0.1899 0.4152; C 0.7398 0.0865 0.1570; C 0.9576 0.9713 0.1650; C 0.0537 0.1240 0.1664; C 0.3088 0.2666 0.5017; C 0.5013 0.1761 0.4388; C 0.1236 0.2071 0.2579; H 0.7371 0.1523 0.1960; H 0.6762 0.0396 0.1969; H 0.6392 0.0859 0.0361; H 0.8542 0.9672 0.0442; H 0.8963 0.9267 0.2093; H 0.1197 0.9512 0.2052; H 0.1904 0.0913 0.1783; H 0.9393 0.1411 0.0493; H 0.1547 0.2765 0.4838; H 0.3507 0.3255 0.4663; H 0.4307 0.2535 0.6178; H 0.5436 0.2346 0.4026; H 0.4948 0.1182 0.3778; H 0.6224 0.1641 0.5556; H 0.9883 0.2364 0.2517; H 0.1807 0.2569 0.2169"}, "gas": {"C6H16Cl2GeN2": {"search": "The learned potential OrbMol-v2 relaxed 32 shaken starts, with any groups turned, and no other isomer tried. DFT relaxed the shape that it has in the crystal's start, and the potential's lowest. They ended within 0.3 kJ/mol.", "dipole_D": 7.73, "structure_Å": "Ge -0.656 -0.621 0.146; Cl -0.132 -2.264 1.722; Cl -1.029 1.120 1.578; N -0.457 1.295 -1.892; N 1.564 -0.082 -0.020; C -0.931 2.628 -1.529; C -1.195 0.767 -3.034; C 0.989 1.253 -2.093; C 2.197 0.070 1.309; C 2.172 -1.232 -0.723; C 1.744 1.189 -0.773; H -0.413 2.992 -0.633; H -2.002 2.582 -1.288; H -0.779 3.354 -2.358; H -1.042 1.371 -3.954; H -2.270 0.761 -2.802; H -0.883 -0.268 -3.236; H 1.229 0.375 -2.714; H 1.351 2.140 -2.661; H 1.705 0.891 1.847; H 3.273 0.290 1.187; H 2.064 -0.857 1.878; H 3.245 -1.045 -0.912; H 1.663 -1.412 -1.679; H 2.056 -2.123 -0.094; H 1.406 1.998 -0.108; H 2.826 1.337 -0.958"}}}, "run_times": ["r²SCAN single point on a molecule, to choose its spin, in VASP (27 atoms): 46 s on 16 vCPUs (Intel Xeon).", "rev-vdW-DF2 relaxation of a crystal and its cell in VASP (108 atoms): 920 s on 16 vCPUs (AMD EPYC).", "single points on a crystal, up to r²SCAN+rVV10, in VASP (108 atoms): 247 s on 16 vCPUs (AMD EPYC).", "single points on a crystal, up to PBE0, in VASP (108 atoms): 2,017 s on 16 vCPUs (AMD EPYC).", "rev-vdW-DF2 single point on a molecule in its crystal's shape, in VASP (27 atoms): 60 s on 16 vCPUs (AMD EPYC).", "a search of a molecule's shapes, with the learned potential OrbMol-v2 (27 atoms): 65 s on 8 vCPUs (AMD EPYC).", "rev-vdW-DF2 relaxation of a molecule in VASP, 2 runs (27 atoms): 257 to 558 s each on 16 vCPUs (AMD EPYC, Intel Xeon).", "single points on a molecule, up to r²SCAN+rVV10, in VASP (27 atoms): 210 s on 16 vCPUs (Intel Xeon).", "single points on a molecule, up to PBE0, in VASP (27 atoms): 108 s on 16 vCPUs (AMD EPYC)."]}